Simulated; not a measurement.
{"formula": "Sr2InSbS5", "space_group": "Cmc2_1", "property": "electronic permittivity and Born charges", "method": {"name": "HSE06 perturbation theory, with the ions held, on the structure from r²SCAN+rVV10", "program": "dft", "known_error": "In our tests of HSE06 on 19 crystals without moments, the electronic permittivity was typically 2% from the measured one, and at worst 35% too low."}, "notes": ["The indices and the reflectance, at normal incidence, hold well below the gap and above the vibrations, and the polarisability is by Clausius and Mossotti's relation. A single permittivity is a mean over directions, and the single index and the reflectance follow from the mean electronic permittivity. The principal indices are listed lowest first, and the birefringence is their spread.", "Tensors have x along a and y in the plane of a and b, and a Born tensor is that of the atom at its site's listed position, with a row for each direction of the field. An element's sites are numbered in the structure's order.", "The values leave out spin–orbit coupling.", "The remaining notes are on the crystal's structure and ground state.", "The gap in r²SCAN+rVV10 is typically 20 to 30% too narrow, by our tests."], "caution": "Some of these results are doubtful; see the notes after them.", "structure": {"cell": {"a": 4.04, "b": 17.689, "c": 12.366}, "sites": [["Sr", "4a", 0, 0.1104, 0], ["Sr", "4a", 0, 0.1297, 0.377], ["In", "4a", 0, 0.4433, 0.2373], ["Sb", "4a", 0, 0.2195, 0.6628], ["S", "4a", 0, 0.0429, 0.624], ["S", "4a", 0, 0.2806, 0.0179], ["S", "4a", 0, 0.3125, 0.323], ["S", "4a", 0, 0.3585, 0.6849], ["S", "4a", 0, 0.4942, 0.9111]], "relaxed_in": "r²SCAN+rVV10", "starting_structure": "a calculated one from the Alexandria database"}, "values": {"electronic_permittivity": 6.54, "refractive_index": 2.56, "principal_refractive_indices": [2.447, 2.479, 2.738], "birefringence": 0.29, "reflectance_below_the_gap": 0.192, "electronic_polarisability_Å3_per_formula_unit": 34.2, "electronic_permittivity_tensor": [[7.49, 0, 0], [0, 5.99, 0], [0, 0, 6.14]], "born_charges_e": [{"site": "Sr1", "mean": 2.73, "tensor": [[2.39, 0, 0], [0, 2.91, 0.26], [0, 0.09, 2.89]]}, {"site": "Sr2", "mean": 2.74, "tensor": [[2.58, 0, 0], [0, 2.74, -0.45], [0, 0.15, 2.91]]}, {"site": "In", "mean": 2.82, "tensor": [[2.96, 0, 0], [0, 3.18, 0.15], [0, 0.44, 2.31]]}, {"site": "Sb", "mean": 4.47, "tensor": [[6.97, 0, 0], [0, 3.5, -0.26], [0, -0.11, 2.95]]}, {"site": "S1", "mean": -2.29, "tensor": [[-2.58, 0, 0], [0, -2.64, -0.17], [0, -0.17, -1.66]]}, {"site": "S2", "mean": -2.96, "tensor": [[-4.91, 0, 0], [0, -1.37, 0.07], [0, 0.24, -2.61]]}, {"site": "S3", "mean": -3.04, "tensor": [[-3.84, 0, 0], [0, -2.46, -0.27], [0, -0.45, -2.82]]}, {"site": "S4", "mean": -2.22, "tensor": [[-1.61, 0, 0], [0, -3.23, -0.11], [0, -0.15, -1.82]]}, {"site": "S5", "mean": -2.24, "tensor": [[-1.95, 0, 0], [0, -2.64, 0.08], [0, 0.37, -2.14]]}]}, "ground_state": {"method": "r²SCAN+rVV10", "program": "dft", "energy_above_hull_meV_per_atom": 14, "magnetic_order": "none"}, "notes_on_the_results": {"notes": ["Those differ slightly, which adds to the error of any difference between the runs, and can by itself fail a check.", "The field's first k-mesh was too coarse, so HSE06's response is from a finer one.", "The structure's stability wasn't tested in HSE06. In r²SCAN+rVV10 a vibration at Γ is imaginary, at 64i cm⁻¹."]}, "run_times": {"this_property": ["HSE06 single point (18 atoms, 10 k-points): 18 s on 16 vCPUs (AMD EPYC).", "HSE06 DFPT permittivity and Born charges with their ground state (18 atoms, 10 k-points): 15 min on 16 vCPUs (AMD EPYC).", "r²SCAN DFPT permittivity and Born charges with their ground state (18 atoms, 10 k-points): 69 s on 16 vCPUs (AMD EPYC).", "r²SCAN DFPT permittivity and Born charges with their ground state (18 atoms, 40 k-points, further k-points of its own for the field's response): 63 s on 16 vCPUs (AMD EPYC).", "HSE06 DFPT permittivity and Born charges with their ground state (18 atoms, 81 k-points, further k-points of its own for the field's response): 4.3 min on 32 vCPUs (AMD EPYC).", "Together these used 6.9 vCPU-hours."]}}